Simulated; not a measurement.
{"formula": "Cs3Sr2I2Cl5", "space_group": "I4/mmm", "property": "band gap", "method": {"name": "HSE06, without phonons or spin–orbit coupling, but for the values that name the coupling", "program": "dft"}, "notes": ["The change that spin–orbit coupling makes to the gap is from HSE06 made self-consistent with it."], "structure": {"cell": {"a": 5.622, "c": 30.171}, "sites": [["Cs", "2a", 0, 0, 0], ["Cs", "4e", 0, 0, 0.1737], ["Sr", "4e", 0, 0, 0.4065], ["I", "4e", 0, 0, 0.2996], ["Cl", "2b", 0, 0, 0.5], ["Cl", "8g", 0, 0.5, 0.0897]], "relaxed_in": "r²SCAN+rVV10", "starting_structure": "a calculated one from the Alexandria database"}, "values": {"band_gap_eV": 5.26, "gap_type": "direct", "valence_top_at": "Γ", "conduction_bottom_at": "Γ", "least_direct_gap_eV": 5.26, "band_gap_with_spin_orbit_eV": 4.94, "least_direct_gap_with_spin_orbit_eV": 4.94}, "ground_state": {"method": "r²SCAN+rVV10", "program": "dft", "energy_above_hull_meV_per_atom": 33, "band_gap_eV": 4.78, "band_gap_with_spin_orbit_eV": 4.48, "magnetic_order": "none"}, "notes_on_the_results": {"on_the_method": {"known_error": "In our tests on ten ionic halides to which it gave 4 to 6 eV, HSE06 was 1.1 to 2.6 eV narrower than the measured band gap."}}, "run_times": {"this_property": ["HSE06 single point with band energies (12 atoms, 25 k-points, bands at 4 k-points): 24 s on 16 vCPUs (Intel Xeon).", "HSE06 single point (12 atoms, 9 k-points): 13 s on 16 vCPUs (Intel Xeon).", "HSE06+SOC single point (12 atoms, 9 k-points): 35 s on 16 vCPUs (Intel Xeon).", "Together these used 19 vCPU-minutes."]}}